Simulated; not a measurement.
{"formula": "GeSe2", "space_group": "I-42d", "property": "a dopant's or impurity's charge states, levels and formation energy", "of": {"defect": "interstitial Mg"}, "series": ["Guests between the atoms in GeSe2 (I-42d)", "Mg between the atoms in different crystals"], "results": {"r²SCAN+rVV10": {"method": {"name": "r²SCAN+rVV10 supercell at one k-point, searched from several starting structures in PBEsol, corrected for its size, and set against HSE06's band edges, with the energies of the states that are stable or nearly so from a larger supercell of 96 atoms", "program": "VASP 6.6.1 for the supercells and the alignment of the band edges, and our DFT code for the host's permittivities, gap in HSE06 and competing phases, with our own scripts for the search, the relaxations and the size correction", "known_error": "As it's run here, against 10 measured levels of interstitials (all in Si or Ge), this method was 0.08 eV off on average, or 7% of the gap (18% at worst), where guessing mid-gap is 27% off. Any that it didn't find in the gap (2) count as at its edge. That passed our mark. The tests of the method as it's run here weren't blind: the calculation, and our rules for which values count, were refined after results on those cases had been seen, though nothing was fitted to them. Formation energies were checked only for 8 interstitial 3d metals in Si, and were 0.43 eV (16%) from measured ones on average, and mostly too low.", "formation_energies": "They are VASP's, all lowered by 0.01 eV, which is our DFT code's difference from it on single points at a charge of +2, each with its own elements. That is because VASP's PAW files here are lighter."}, "values": {"host_band_gap_in_HSE06_eV": 2.38, "stable_charges": [2, 0], "further_charges_may_be_stable": true, "transition_levels": [{"charges": "+2/0", "above_valence_band_eV": 1.37, "below_conduction_band_eV": 1.0}], "formation_energy_with_fermi_level_at_valence_band_top_eV": {"+2": -0.88, "0": 1.86}, "formation_energy_with_fermi_level_in_mid_gap_eV": 1.5, "growth_for_these_energies": {"favours_the_defect": "most", "chemical_potentials_from_elements_at_0_K_eV": {"Mg": -2.6}, "in_equilibrium_with": ["solid GeSe from Alexandria", "solid Mg₂GeSe₄ from the Materials Project"]}}, "bader_charges": {"method": "Bader's partition of r²SCAN+rVV10's density in our DFT code, on VASP's structures and spins, in units of e. They are usually much smaller than formal charges.", "by_the_cell's_charge": {"+2": {"guest": 1.65, "nearest_neighbours": [{"element": "Se", "count": 4, "mean_charge": -0.74, "in_the_perfect_crystal": -0.5}]}, "0": {"guest": 1.65, "nearest_neighbours": [{"element": "Se", "count": 5, "mean_charge": -0.73, "in_the_perfect_crystal": -0.5}]}, "−2": {"guest": 1.66, "nearest_neighbours": [{"element": "Se", "count": 5, "mean_charge": -0.79, "in_the_perfect_crystal": -0.5}]}}}, "second_code": {"method": "Our DFT code repeated the stable states in r²SCAN+rVV10 as single points on VASP's structures and spins, with its own PAW files and its own energies of the elements. It then searched each for a lower electronic state, with the spin free and the atoms held. The structures, the band edges, any change in a larger supercell and any hydrogen-like estimate are taken from the first calculation, so those aren't checked.", "levels_above_valence_band": {"(+2/0)": {"VASP_eV": 1.37, "dft_eV": 1.38, "difference_as_percent_of_the_gap": 0.3}}, "formation_energy_from_the_elements_in_mid_gap": {"VASP_eV": -1.09, "dft_eV": -1.1, "difference_as_percent": -0.5}, "search_by_charge": {"+2": "It found no state more than 0.05 eV lower.", "0": "It found no state more than 0.05 eV lower.", "−2": "It found no state more than 0.05 eV lower."}}, "g0w0": {"method": "Our DFT code ran G₀W₀ from r²SCAN, without spin–orbit coupling, on the host's own cell, with a k-mesh of 4×4×4, and on the defect's closed shells, with the supercell's 48 sites and one k-point. A closed shell's quasiparticle gives the level with the atoms held, and our own code corrects that for the cell's size, taking its charge as a point. VASP's energy of the relaxation that follows is added where an electron leaves, and subtracted where one arrives. A level that takes several electrons at once is the mean of its steps. These levels weren't converged in the cell's size or checked against measurements, and a d or f level can depend strongly on the functional from which G₀W₀ starts.", "host's_gap_eV": 2.7, "levels": {"(+2/0)": {"r²SCAN+rVV10's_level_as_percent_of_HSE06's_gap": 58, "G₀W₀'s_level_above_its_valence_band_eV": 1.57, "as_percent_of_its_gap": 58, "steps": [{"from_charge": 2, "to_charge": 1, "G₀W₀'s_level_with_the_atoms_held_eV": 2.15, "r²SCAN+rVV10's_relaxation_energy_eV": 0.27, "change_in_a_larger_supercell_eV": -0.07}, {"from_charge": 0, "to_charge": 1, "G₀W₀'s_level_with_the_atoms_held_eV": 0.69, "r²SCAN+rVV10's_relaxation_energy_eV": 0.62, "doubt": "Relaxed from its copy nearest the initial structure, the final state lies 0.07 eV higher in this supercell, so the relaxation energy is unsure by at least that difference.", "change_in_a_larger_supercell_eV": 0.03}]}}}}, "HSE06": {"method": {"name": "HSE06 supercell at one k-point, with the atoms relaxed from where r²SCAN+rVV10 left them after a search in PBEsol, and corrected for its size, with r²SCAN+rVV10's changes of energy in a larger supercell of 96 atoms", "program": "Our DFT code, after the semilocal runs in VASP 6.6.1, with our own scripts for the search, the relaxations and the size correction", "known_error": "As it's run here, against 9 measured levels of interstitials (all in Si or Ge), this method was 0.13 eV off on average, or 12% of the gap (28% at worst), where guessing mid-gap is 26% off. Any that it didn't find in the gap (2) count as at its edge. That missed our pass mark, since it lacked over a fifth of the levels. It gave no value for 1 more. The tests of the method as it's run here weren't blind: the calculation, and our rules for which values count, were refined after results on those cases had been seen, though nothing was fitted to them."}, "values": {"host_band_gap_eV": 2.45, "stable_charges": [2, 0], "further_charges_may_be_stable": true, "transition_levels": [{"charges": "+2/0", "above_valence_band_eV": 1.47, "below_conduction_band_eV": 0.97}]}}, "DD-RSH-CAM": {"method": {"name": "DD-RSH-CAM supercell at one k-point, with the atoms relaxed from where r²SCAN+rVV10 left them after a search in PBEsol, and corrected for its size, with r²SCAN+rVV10's changes of energy in a larger supercell of 96 atoms", "program": "Our DFT code, after the semilocal runs in VASP 6.6.1, with our own scripts for the search, the relaxations and the size correction", "known_error": "As it's run here, against 9 measured levels of interstitials (all in Si or Ge), this method was 0.23 eV off on average, or 20% of the gap (54% at worst), and mostly too high, where guessing mid-gap is 26% off. Any that it didn't find in the gap (2) count as at its edge. That missed our pass mark, since it lacked over a fifth of the levels. It gave no value for 1 more. The tests of the method as it's run here weren't blind: the calculation, and our rules for which values count, were refined after results on those cases had been seen, though nothing was fitted to them."}, "values": {"host_band_gap_eV": 2.85, "stable_charges": [2, 0], "further_charges_may_be_stable": true, "transition_levels": [{"charges": "+2/0", "above_valence_band_eV": 1.73, "below_conduction_band_eV": 1.12}]}}}, "formation_energy_from_the_elements_in_mid_gap": {"about": "The guest comes from its element at 0 K, and any atom that it replaces returns to its own, so no compound limits their chemical potentials. The Fermi level is in the middle of HSE06's gap, and each method has its own lowest charge there. The elements have r²SCAN's structures and magnetic orders in each method, but for weak moments and moves worth under 0.05 eV, and any change that r²SCAN found in a larger supercell is added in each. Unless it's noted otherwise, the r²SCAN and rev-vdW-DF2 values are VASP's, shifted by our DFT code's difference from it on single points in r²SCAN. The HSE06 value comes from the same code and supercells as its levels, with no dispersion forces. The rev-vdW-DF2 value comes from single points in VASP on r²SCAN's structures and spins, at each charge within 0.5 eV of the lowest in r²SCAN. HSE06's and rev-vdW-DF2's formation energies haven't been checked against measurements.", "r²SCAN+rVV10": {"program": "VASP, shifted towards our DFT code", "charge": 2, "energy_eV": -1.1}, "HSE06": {"program": "our DFT code", "charge": 2, "energy_eV": -0.96, "by_charge_with_fermi_level_at_valence_band_top_eV": {"+2": -3.4, "0": -0.46}}, "rev-vdW-DF2": {"program": "VASP, shifted towards our DFT code", "charge": 2, "energy_eV": -1.15}, "agreement": {"on_the_sign": "they agree", "spread_eV": 0.19, "spread_as_percent_of_the_mean_size": 18}}, "explaining_quantities": {"about": "These are for the first supercell, and the charges that came out stable, except those whose energy is only an estimate. Each functional relaxes from the last one's structure, and stops once it's predicted to gain under 8 meV more (16 in r²SCAN, after its first step), so distances may be a few hundredths of an Å off its own minimum, or still the last one's. One k-point can split bonds that should be equal, by as much as 6% for a soft centre in a narrow gap, and so a splitting of that size doesn't show a real distortion. A guest's move off its site may be false too. Orbitals are Kohn–Sham ones at the supercell's one k-point, which misses the band edges, and count from that functional's own valence-band top with no correction for the cell's charge, so they aren't transition levels. The nearest atoms needn't all be bonded.", "host_band_edges_on_r²SCAN+rVV10's_structure_with_the_mean_potentials_aligned": {"r²SCAN+rVV10": {"valence_band_top_eV": 0.0, "conduction_band_bottom_eV": 1.8}, "HSE06": {"valence_band_top_eV": -0.28, "conduction_band_bottom_eV": 2.09}}, "host_static_permittivity_in_r²SCAN_principal_values": [9.4, 9.4, 10.5], "r²SCAN+rVV10": {"moments_and_shares": "within VASP's atomic spheres", "by_charge": {"+2": {"nearest_atoms_Å": {"Se": [2.6, 2.6, 2.6, 2.61]}, "largest_move_of_a_host_atom_Å": 0.26, "the_cell's_moment_μB": 0, "highest_filled_orbital": {"eV": -0.2, "percent_on_the_guest": 0}, "lowest_empty_orbital": {"eV": 1.93, "percent_on_the_guest": 0}}, "0": {"nearest_atoms_Å": {"Se": [2.53, 2.61, 2.64, 2.94, 2.95], "Ge": [3.15]}, "largest_move_of_a_host_atom_Å": 0.77, "the_cell's_moment_μB": 0, "highest_filled_orbital": {"eV": 0.53, "percent_on_the_guest": 0}, "lowest_empty_orbital": {"eV": 1.94, "percent_on_the_guest": 0}}, "-2": {"is_settled": false, "nearest_atoms_Å": {"Se": [2.56, 2.63, 2.68, 2.75, 2.8]}, "largest_move_of_a_host_atom_Å": 0.87, "the_cell's_moment_μB": 0, "highest_filled_orbital": {"percent_on_the_guest": 0}, "lowest_empty_orbital": {"eV": 1.94, "percent_on_the_guest": 0}}}}, "HSE06": {"moments_and_shares": "Hirshfeld's and Voronoi's, in our DFT code", "by_charge": {"+2": {"nearest_atoms_Å": {"Se": [2.6, 2.6, 2.6, 2.6]}, "largest_move_of_a_host_atom_Å": 0.24, "the_cell's_moment_μB": 0, "highest_filled_orbital": {"eV": -0.22, "percent_on_the_guest": 0}, "lowest_empty_orbital": {"eV": 2.57, "percent_on_the_guest": 1}}, "0": {"nearest_atoms_Å": {"Se": [2.54, 2.62, 2.65, 2.9, 2.97], "Ge": [3.13]}, "largest_move_of_a_host_atom_Å": 0.8, "the_cell's_moment_μB": 0, "highest_filled_orbital": {"eV": 0.65, "percent_on_the_guest": 1}, "lowest_empty_orbital": {"eV": 2.59, "percent_on_the_guest": 1}}, "-2": {"is_settled": false, "nearest_atoms_Å": {"Se": [2.56, 2.64, 2.69, 2.73, 2.75]}, "largest_move_of_a_host_atom_Å": 0.96, "the_cell's_moment_μB": 0, "highest_filled_orbital": {"eV": 0.8, "percent_on_the_guest": 0}, "lowest_empty_orbital": {"eV": 2.62, "percent_on_the_guest": 0}}}}, "DD-RSH-CAM": {"moments_and_shares": "Hirshfeld's and Voronoi's, in our DFT code", "by_charge": {"+2": {"nearest_atoms_Å": {"Se": [2.6, 2.59, 2.6, 2.6]}, "largest_move_of_a_host_atom_Å": 0.23, "the_cell's_moment_μB": 0, "highest_filled_orbital": {"eV": -0.22, "percent_on_the_guest": 0}, "lowest_empty_orbital": {"eV": 2.99, "percent_on_the_guest": 1}}, "0": {"nearest_atoms_Å": {"Se": [2.53, 2.62, 2.65, 2.89, 2.98], "Ge": [3.12]}, "largest_move_of_a_host_atom_Å": 0.8, "the_cell's_moment_μB": 0, "highest_filled_orbital": {"eV": 0.75, "percent_on_the_guest": 2}, "lowest_empty_orbital": {"eV": 3.01, "percent_on_the_guest": 1}}, "-2": {"is_settled": false, "nearest_atoms_Å": {"Se": [2.55, 2.63, 2.69, 2.72, 2.75]}, "largest_move_of_a_host_atom_Å": 0.97, "the_cell's_moment_μB": 0, "highest_filled_orbital": {"eV": 0.87, "percent_on_the_guest": 0}, "lowest_empty_orbital": {"eV": 3.03, "percent_on_the_guest": 0}}}}}, "structure": {"host": {"relaxed_in": "r²SCAN+rVV10", "relaxed_by": "our DFT code", "cell": {"a": 5.793, "c": 9.642}, "sites": [["Ge", "4a", 0, 0, 0], ["Se", "8d", 0.2477, 0.25, 0.125]], "starting_structure": "a calculated one from the Materials Project"}, "defect_in_r²SCAN+rVV10": {"supercell_vectors_Å": [[-11.586, 0.0, 0.0], [0.0, -11.586, 0.0], [-5.793, -5.793, 9.642]], "the_16_nearest_atoms_from_the_guest_by_charge_Å": {"+2": [["Se", 1.59, 1.52, 1.38], ["Se", 1.51, -1.62, -1.37], ["Se", -1.6, -1.54, 1.36], ["Se", -1.53, 1.59, -1.39], ["Ge", 2.93, 0.02, -2.47], ["Ge", -0.05, 2.93, 2.48], ["Ge", 0.01, -2.96, 2.47], ["Ge", -2.95, -0.04, -2.49], ["Se", 1.44, -1.44, 3.58], ["Se", -1.48, 1.41, 3.57], ["Se", 1.42, 1.43, -3.59], ["Se", -1.44, -1.47, -3.6], ["Ge", 2.97, 2.93, -0.05], ["Ge", 2.92, -3.0, 0.05], ["Ge", -2.95, 2.98, 0.02], ["Ge", -2.99, -2.94, -0.07]], "0": [["Se", -0.92, 2.2, -0.84], ["Se", 1.98, -1.53, -0.73], ["Se", -1.33, -1.41, 1.79], ["Se", -1.1, -1.2, -2.44], ["Se", 1.73, 1.52, 1.84], ["Ge", -2.92, 0.17, -1.18], ["Se", 1.79, 1.48, -3.02], ["Ge", 3.33, 0.1, -1.88], ["Ge", 0.2, -0.02, -4.01], ["Ge", -2.45, 3.17, 0.62], ["Ge", 0.3, -2.83, 2.94], ["Ge", -2.93, -2.91, 0.58], ["Ge", 0.28, 3.01, 3.06], ["Ge", 3.15, 2.96, 0.52], ["Ge", 3.34, -2.92, 0.71], ["Se", -1.3, -4.27, -0.51]], "-2, not settled": [["Se", 1.87, 1.54, 0.85], ["Se", -1.97, -1.67, 0.46], ["Se", 1.44, -1.32, -1.84], ["Se", -1.49, 1.47, -1.79], ["Se", 0.69, -1.49, 2.27], ["Se", -1.78, 1.46, 2.41], ["Ge", -0.38, -0.06, 3.71], ["Ge", -3.43, -0.03, 1.53], ["Ge", 3.4, -0.22, 2.04], ["Ge", 3.09, -2.71, -0.47], ["Ge", -0.02, -2.69, -3.15], ["Ge", 2.9, 2.93, -0.74], ["Ge", -0.05, 2.82, -3.12], ["Ge", -3.05, 2.94, -0.38], ["Ge", -3.21, -2.93, -1.11], ["Se", 1.36, -4.41, 0.21]]}}}, "notes": {"on all the methods": ["Charges from +2 to −2 were calculated, in a supercell of 48 atoms whose images lie 11.6 Å apart. There, at one mean-value k-point, away from Γ, VASP relaxed 98 defect structures with PBEsol, and then, with r²SCAN+rVV10, the best at each charge that the defect held. A relaxation stops, often at its first step in the second functional, once it is predicted to gain under 4 meV more in the first or 8 meV in the second (16 after its first step), and that gain is counted. One that runs out of steps may have up to 50 meV left. The size correction (after Kumagai and Oba) uses a static permittivity of 9.4 to 10.5 by axis. Of the structures in PBEsol, 60 began from random places, at charges of +2, +1, 0, −1 and −2, and five of these came to no usable end. Where PBEsol left other forms near the best there, the lowest few were relaxed in r²SCAN+rVV10 too. Last, two in PBEsol began from the best structure of a nearby charge. That stage, with its finds carried to nearby charges, lowered the first supercell's own state by 0.41 eV at +1, 0.24 eV at 0 and 0.05 eV at −1. Since the first supercell's size can decide between close structures, five more of them, at charges of +2, +1 and −2, were relaxed in r²SCAN+rVV10 in a larger one too. No clearly lower state came of that.", "Only its likeliest places and some random ones were calculated, so a lower one may have been missed.", "A guest that takes a host atom's site, and leaves that atom between the others, can count as this defect too, but the search often misses such forms. The values aren't compared with those of the two as separate defects, which may cost less.", "Only the nearest neighbours are listed, so longer bonds may be left out.", "Every value leaves out spin–orbit coupling, which in r²SCAN+rVV10 narrows the host's gap by 0.06 eV (4%).", "The host was relaxed with its symmetry kept. On a coarser k-mesh that both codes took, VASP's gap with the supercell's PAW files differs from our DFT code's in HSE06 by +0.000 eV (+0.0%), and in DD-RSH-CAM by −0.019 eV (−0.7%).", "DD-RSH-CAM's share of exact exchange comes from the electronic permittivity in r²SCAN, and wasn't made self-consistent. Fitted to the screening in the random-phase approximation on r²SCAN's bands, its inverse range is 1.19 Å⁻¹.", "The search can still miss a lower structure. In 91 settled defects of a random sample, twelve further random starting structures at each charge that they held lowered the least energy at some Fermi level by over 0.1 eV in 11, in r²SCAN's first supercell. The median of those falls was 0.4 eV (17% of the gap), and the largest 1.9 eV. Counting unstable charges too, 27 of 424 states fell by over 0.1 eV. This record's values include no such further random structures.", "At a charge of +1, 0 and −1, the stage with random starts replaced the search's earlier state, for a gain of under 0.5 eV. That earlier state may not have gone on to any larger supercell or hybrid, where it could be the lower. ", "To scale any error here, 0.1 eV is 4.2% of this crystal's gap in HSE06. The tests and other runs of ours that the methods' notes cite mostly used earlier builds of the programs."], "on r²SCAN+rVV10": ["Aligned by the mean electrostatic potential, HSE06's valence-band top lies 0.28 eV below r²SCAN+rVV10's, and its conduction-band bottom 0.29 eV above r²SCAN+rVV10's, whose gap is 1.80 eV with the supercell's settings. Unless it is said below, a deep level stays put while those edges move, so its depth changes by that edge's shift.", "With r²SCAN+rVV10, VASP also relaxed the states that are stable or nearly so in a larger supercell, of 96 atoms whose images lie 15.1 Å apart, and corrected them likewise. That changed their energies by +0.04 eV at +2, −0.03 eV at +1, +0.02 eV at +1 with the electron trapped, −0.01 eV at 0, +0.15 eV at −1 and −0.04 eV at −2. The results include those changes, while the structures and the relaxation that follows a capture are the first cell's. Any other charge takes the change of the nearest one that was repeated without a trapped carrier. Counting from the valence-band top, the first cell alone gave (+2/0) at 1.39 eV; (0/−2) at 1.87 eV. Not all of that is settled.", "The level (+2/0) takes more than one electron at once (negative U), and there the charge +1 lies 0.14 eV higher with its electron self-trapped (and its self-interaction taken out).", "At a charge of +2, it has 4 Se at 2.60 Å. At a charge of 0, it has 5 Se at 2.53 to 2.95 Å, and 3 Se atoms have moved 0.6 to 0.8 Å off their sites. At a charge of −2, it has 5 Se at 2.56 to 2.80 Å, and 4 Se atoms have moved 0.7 to 0.9 Å off their sites, and two Se have formed a bond of 2.70 Å.", "From its element at 0 K, whatever else that would form, it costs 2.60 eV less.", "The following capture's numbers are only for information, and aren't settled, since one of its two states is never stable. At a charge of +1 the defect can capture a hole from the valence-band top, which frees 1.51 eV. The atoms then move, by 6.0 amu^½ Å in mass-weighted distance, and give 0.74 eV to phonons, so the emission peaks at 0.77 eV. Of that relaxation, 0.09 eV is the correction for the cell's size, mostly for the ions' polarisation beyond it. The motion and its forces are only those within the cell. By the forces that set off that motion, the phonons' mean energy is 18 meV, and so the Huang–Rhys factor is 42. That makes the band 0.27 eV wide at half its height in the cold, and 0.47 eV at 300 K. The two states' parabolas cross 0.20 eV up, which is the classical barrier to capture without light. Any error in HSE06's gap passes into these energies. This capture is at the level (+2/+1), 1.51 eV above the valence-band top and 0.87 eV below the conduction-band bottom. That isn't among the levels above, since the state at a charge of +1 misses being stable by 0.14 eV where it comes nearest. In that state the electron traps itself. 26% of its orbital is on one Ge, with 53% in all on four Se nearby. The Ge's 4 bonds to Se, of 2.36 to 2.43 Å, lengthen by between 0.08 and 0.21 Å. At one Se, the angle between its two bonds closes from 106° to 98°.", "At a charge of +1, 0, −1 and −2 at least one starting structure didn't settle, or moved atoms too far out for this cell, and is left out. At a charge of −2 even the tetrahedra far from the defect turn, though they keep their bonds, so the energy there depends more than usual on the cell's size. At a charge of −2 the defect has more electrons than its kind usually holds. The extra electrons may be trapped on the host's atoms beside it, and no run shows whether they would be lower if trapped far away. The search stops at a charge of −2, though the defect may have room for more electrons. So a level may be missing, and the formation energy too high where the Fermi level is high. Runs beyond it were made, but some didn't settle or moved atoms too far out for this cell.", "A charge more negative than 0 would be unusual for this defect, and isn't counted. Whether a charge more negative than 0 is stable isn't known, since that turns on an energy that this method can't give.", "These numbers aren't settled, and are only for information. With the Fermi level at the valence-band top, the formation energy came out at 3.97 eV at a charge of −1 and 5.58 eV at −2. Counted from the valence-band top, the runs put the level (0/−2) at 1.86 eV.", "With the Fermi level at the valence-band top, the formation energy is 0.63 eV at a charge of +1. By these runs that charge is never stable.", "With the Fermi level less than 0.44 eV above the valence-band top its energy is below zero, so it would form until it had pushed the Fermi level back.", "The chemical potentials rest on energies at 0 K in r²SCAN+rVV10, by our DFT code, of the elements, the host and any competing phases, each relaxed within its symmetry and searched for lower magnetic states in small cells. Those phases were picked from lists of known and predicted crystals by earlier calculations and learned potentials' estimates, so one may have been missed. Unmeasured cells that seem to be only the host with a little of the guest weren't counted."], "on HSE06": ["Our DFT code then relaxed the perfect cell and six of the defect's structures in HSE06, on the same lattice but without dispersion forces. The perfect cell's atoms moved by up to 0.02 Å, which gained 0.05 eV, and the defect's structures were given the same moves beforehand. The valence-band top and the gap of 2.44 eV are HSE06's by our DFT code for the crystal's own cell, whose atoms were relaxed likewise, but on a k-mesh and with its symmetry kept. That widened the gap by 0.07 eV.", "The study in r²SCAN has these doubts. A charge more negative than 0 would be unusual for this defect, and isn't counted. Whether a charge more negative than 0 is stable isn't known, since that turns on an energy that this method can't give. The hybrid started only from its structures, so a level beside a charge of −2 isn't settled here either.", "At each structure's end our DFT code searched for a lower electronic state, with the net spin free. The atoms were held in that search, so it can miss a state that is lower only once they have moved. For the states that count it found none more than 0.03 eV lower.", "With r²SCAN+rVV10, VASP also relaxed the states that are stable or nearly so in a larger supercell, of 96 atoms whose images lie 15.1 Å apart, and corrected them likewise. That changed their energies by +0.04 eV at +2, +0.02 eV at +1, −0.01 eV at 0, +0.15 eV at −1 and −0.04 eV at −2. HSE06 wasn't run in that cell, and its energies at those charges are given the same changes. Any other charge takes the change of the nearest one that was repeated without a trapped carrier. Where its own electron is spread and not trapped, that state takes the change of the one without it.", "As the Fermi level rises through the gap, the defect's charge seems to go from +2 to 0, then −2. (+2/0) lies 1.47 eV above the valence-band top and 0.97 eV below the conduction-band bottom. It takes more than one electron at once (negative U), and there the charge +1 lies 0.22 eV higher. (0/−2) isn't settled, and came out 2.01 eV above the valence-band top and 0.44 eV below the conduction-band bottom. It takes more than one electron at once (negative U), and there the charge −1 lies 0.32 eV higher.", "Counting from the valence-band top, the study from r²SCAN+rVV10's energies, in HSE06's gap of 2.38 eV on r²SCAN's structure, has (+2/0) at 1.37 eV; (0/−2) at 1.86 eV. Not all of that study's levels are settled.", "At a charge of +2, it has 4 Se at 2.60 Å. At a charge of 0, it has 5 Se at 2.54 to 2.97 Å, and 3 Se atoms have moved 0.6 to 0.8 Å off their sites. At a charge of −2, it has 5 Se at 2.56 to 2.75 Å, and 4 Se atoms have moved 0.7 to 1.0 Å off their sites, and two Se have formed a bond of 2.48 Å.", "The defect's own relaxation in HSE06 gained 0.02 eV at +2, 0.01 eV at +1, 0.03 eV at 0, 0.03 eV at −1 and 0.07 eV at −2.", "The following capture's numbers are only for information, and aren't settled, since one of its two states isn't counted as stable. At a charge of 0 the defect can capture a hole from the valence-band top, which frees 1.25 eV. The atoms then move, by 10.7 amu^½ Å in mass-weighted distance, and give 0.71 eV to phonons, so the emission peaks at 0.54 eV. Of that relaxation, 0.05 eV is the correction for the cell's size, mostly for the ions' polarisation beyond it. The motion and its forces are only those within the cell. By the forces that set off that motion, the phonons' mean energy is 16 meV, and so the Huang–Rhys factor is 46. That makes the band 0.25 eV wide at half its height in the cold, and 0.46 eV at 300 K. The two states' parabolas cross 0.10 eV up, which is the classical barrier to capture without light. Any error in HSE06's gap passes into these energies. This capture is at the level (+1/0), 1.25 eV above the valence-band top and 1.19 eV below the conduction-band bottom. That isn't among the levels above, since the state at a charge of +1 misses being stable by 0.22 eV where it comes nearest. In that state, with one unpaired electron and 63% of the atoms' spin on one Ge and two Se, it has 4 Se at 2.57 to 2.62 Å.", "At a charge of +1, 0, −1 and −2 at least one starting structure didn't settle, or moved atoms too far out for this cell, and is left out. At a charge of −2 even the tetrahedra far from the defect turn, though they keep their bonds, so the energy there depends more than usual on the cell's size. At a charge of −2 the defect has more electrons than its kind usually holds. The extra electrons may be trapped on the host's atoms beside it, and no run shows whether they would be lower if trapped far away. The search stops at a charge of −2, though the defect may have room for more electrons. So a level may be missing where the Fermi level is high. Runs beyond it were made, but some didn't settle or moved atoms too far out for this cell.", "HSE06 often makes so wide a gap too narrow, by a few tenths of an eV or, in the widest, by over 2 eV, so levels may lie further from one edge or both than is given, and one just inside the true gap may be missed."], "on DD-RSH-CAM": ["Our DFT code then relaxed the perfect cell and six of the defect's structures in DD-RSH-CAM, on the same lattice but without dispersion forces. The perfect cell's atoms moved by up to 0.02 Å, which gained 0.07 eV, and the defect's structures were given the same moves beforehand. The valence-band top and the gap of 2.85 eV are DD-RSH-CAM's by our DFT code for the crystal's own cell, whose atoms were relaxed likewise, but on a k-mesh and with its symmetry kept. That widened the gap by 0.09 eV. DD-RSH-CAM's share of exact exchange falls from 100% at short range to 14% at long range, which is the inverse of the crystal's electronic permittivity, and is half way between at 0.4 Å.", "The study in r²SCAN has these doubts. A charge more negative than 0 would be unusual for this defect, and isn't counted. Whether a charge more negative than 0 is stable isn't known, since that turns on an energy that this method can't give. The hybrid started only from its structures, so a level beside a charge of −2 isn't settled here either.", "At each structure's end our DFT code searched for a lower electronic state, with the net spin free. The atoms were held in that search, so it can miss a state that is lower only once they have moved. For the states that count it found none more than 0.03 eV lower.", "With r²SCAN+rVV10, VASP also relaxed the states that are stable or nearly so in a larger supercell, of 96 atoms whose images lie 15.1 Å apart, and corrected them likewise. That changed their energies by +0.04 eV at +2, +0.02 eV at +1, −0.01 eV at 0, +0.15 eV at −1 and −0.04 eV at −2. DD-RSH-CAM wasn't run in that cell, and its energies at those charges are given the same changes. Any other charge takes the change of the nearest one that was repeated without a trapped carrier. Where its own electron is spread and not trapped, that state takes the change of the one without it.", "As the Fermi level rises through the gap, the defect's charge seems to go from +2 to 0, then −2. (+2/0) lies 1.73 eV above the valence-band top and 1.12 eV below the conduction-band bottom. It takes more than one electron at once (negative U), and there the charge +1 lies 0.22 eV higher. (0/−2) isn't settled, and came out 2.28 eV above the valence-band top and 0.57 eV below the conduction-band bottom. It takes more than one electron at once (negative U), and there the charge −1 lies 0.34 eV higher.", "Counting from the valence-band top, the study from r²SCAN+rVV10's energies, in HSE06's gap of 2.4 eV, has (+2/0) at 1.37 eV; (0/−2) at 1.86 eV. That puts (+2/0) 1.00 eV and (0/−2) 0.52 eV below HSE06's conduction-band bottom. Not all of that study's levels are settled.", "At a charge of +2, it has 4 Se at 2.60 Å. At a charge of 0, it has 5 Se at 2.53 to 2.98 Å, and 3 Se atoms have moved 0.6 to 0.8 Å off their sites. At a charge of −2, it has 5 Se at 2.55 to 2.75 Å, and 3 Se atoms have moved 0.9 to 1.0 Å off their sites, and two Se have formed a bond of 2.49 Å.", "The defect's own relaxation in DD-RSH-CAM gained 0.01 eV at +2, 0.01 eV at +1, 0.03 eV at 0, 0.03 eV at −1 and 0.09 eV at −2.", "The following capture's numbers are only for information, and aren't settled, since one of its two states isn't counted as stable. At a charge of 0 the defect can capture a hole from the valence-band top, which frees 1.51 eV. The atoms then move, by 10.5 amu^½ Å in mass-weighted distance, and give 0.72 eV to phonons, so the emission peaks at 0.78 eV. Of that relaxation, 0.05 eV is the correction for the cell's size, mostly for the ions' polarisation beyond it. The motion and its forces are only those within the cell. By the forces that set off that motion, the phonons' mean energy is 16 meV, and so the Huang–Rhys factor is 46. That makes the band 0.25 eV wide at half its height in the cold, and 0.46 eV at 300 K. The two states' parabolas cross 0.21 eV up, which is the classical barrier to capture without light. Any error in DD-RSH-CAM's gap passes into these energies. This capture is at the level (+1/0), 1.51 eV above the valence-band top and 1.35 eV below the conduction-band bottom. That isn't among the levels above, since the state at a charge of +1 misses being stable by 0.22 eV where it comes nearest. In that state, with one unpaired electron and 64% of the atoms' spin on one Ge and two Se, it has 4 Se at 2.56 to 2.62 Å.", "At a charge of +1, 0, −1 and −2 at least one starting structure didn't settle, or moved atoms too far out for this cell, and is left out. At a charge of −2 even the tetrahedra far from the defect turn, though they keep their bonds, so the energy there depends more than usual on the cell's size. At a charge of −2 the defect has more electrons than its kind usually holds. The extra electrons may be trapped on the host's atoms beside it, and no run shows whether they would be lower if trapped far away. The search stops at a charge of −2, though the defect may have room for more electrons. So a level may be missing where the Fermi level is high. Runs beyond it were made, but some didn't settle or moved atoms too far out for this cell."]}, "run_times": ["HSE06 single point, with a search for lower states, in our DFT code, 2 runs (48 to 49 atoms): 182 to 249 s each on 8 vCPUs (AMD EPYC, Intel Xeon).", "HSE06 relaxation, with a search for lower states, in our DFT code, 9 runs (48 to 49 atoms): 115 to 1,471 s each on 8 vCPUs (AMD EPYC, Intel Xeon).", "HSE06 band edges of the host in our DFT code (6 atoms): 10 s on 16 vCPUs (AMD EPYC).", "HSE06 relaxation of the host's own cell in our DFT code (6 atoms): 11 s on 8 vCPUs (AMD EPYC).", "HSE06 band edges of the host in our DFT code (6 atoms): 81 s on 8 vCPUs (Intel Xeon).", "DD-RSH-CAM single point, with a search for lower states, in our DFT code, 2 runs (48 to 49 atoms): 235 to 333 s each on 8 vCPUs (AMD EPYC).", "DD-RSH-CAM relaxation, with a search for lower states, in our DFT code, 9 runs (48 to 49 atoms): 191 to 2,579 s each on 8 vCPUs (AMD EPYC, Intel Xeon).", "DD-RSH-CAM band edges of the host in our DFT code (6 atoms): 13 s on 16 vCPUs (AMD EPYC).", "DD-RSH-CAM relaxation of the host's own cell in our DFT code (6 atoms): 17 s on 8 vCPUs (AMD EPYC).", "DD-RSH-CAM band edges of the host in our DFT code (6 atoms): 32 s on 8 vCPUs (Intel Xeon).", "HSE06 single point of a reference in our DFT code (2 atoms): 17 s on 8 vCPUs (AMD EPYC).", "r²SCAN+rVV10 single point, with a search for lower states, in our DFT code, 4 runs (48 to 49 atoms): 53 to 105 s each on 8 vCPUs (AMD EPYC, Intel Xeon).", "r²SCAN+rVV10 single point of a reference in our DFT code (2 atoms): 5 s on 8 vCPUs (Intel Xeon).", "G₀W₀ of the host in our DFT code (6 atoms): 13 s on 16 vCPUs (AMD EPYC).", "G₀W₀ of a doped supercell in our DFT code, 3 runs (49 atoms): 50 to 313 s each on 16 vCPUs (AMD EPYC, Intel Xeon)."]}